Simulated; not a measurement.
{"material": "YScO₃/KTa₀.₇₅Sb₀.₂₅O₃ on LaAl₀.₅Sc₀.₅O₃(001)", "family": "junctions of perovskite oxides", "design": {"substrate": "LaAl0.5Sc0.5O3", "face": "001", "first": "YScO3", "second": "KTa0.75Sb0.25O3"}, "junction": "YScO₃/KTa₀.₇₅Sb₀.₂₅O₃ on LaAl₀.₅Sc₀.₅O₃(001)", "structure": "perovskite", "substrate": "LaAl₀.₅Sc₀.₅O₃", "face": "(001)", "method": {"program": "dft", "version": "0.2.0 for most permittivities and relaxations of superlattices", "settings": "PAW at 520 eV. Each layer is relaxed in r²SCAN as a strained bulk crystal. Its band edges are those of a dielectric-dependent hybrid, which is PBE0 with its share of exact exchange set once to the inverse of the layer's electronic permittivity in r²SCAN. r²SCAN adds the shifts from a finer k-mesh and from spin–orbit coupling. The potentials at the atoms of an r²SCAN superlattice line up the two layers, whose middles are held while the interfaces relax, and the barriers are the mean of its two interfaces'."}, "check_against_measurements": {"summary": "The barrier for holes was compared with five measured junctions (Schafranek et al., 2011; Treske et al., 2015; Baniecki et al., 2017; Kim et al., 2019; Hoffmann et al., 2026), which are too few for a verdict. Two of the five are photoemission values that their authors think 0.3 and 0.4 eV too small, and two more junctions were left out since laboratories disagree. Its mean error was 0.58 eV in a value, more than the measured values' mean size of 0.34 eV, and 0.43 eV in a change between two junctions, which beats predicting no change (0.73 eV) only through one of the five. Two barriers calculated as 1.1 eV were measured as 0.16 and 0.30 eV, and one calculated as −0.54 eV as 0.15 eV. HSE06, which hadn't been chosen beforehand, did better on the same five, with 0.37 eV in a value and 0.16 eV in a change. The barrier for electrons did worse than predicting no change, with a mean error of 1.2 eV on six junctions, whose values were derived from valence offsets and gaps, or from tunnelling fits that their authors call underestimates (Kim et al., 2017 and 2019; Cho et al., 2021). Alloys and the gaps are unchecked.", "properties": {"barrier for holes": {"bar": "missed, with too few cases, an error in a change of 0.43 eV, against a bar of 0.35 and 0.73 for predicting no change, and an error in a value of 0.58 eV, against a bar of 0.17", "least_change_taken_as_resolved": "0.75 eV"}}, "failed": {"barrier for electrons": "an error in a change of 0.83 eV, against a bar of 0.13 and 0.27 for predicting no change"}}, "warnings": "An alloy is one small ordered cell, the interfaces are undoped, and the atoms don't vibrate. Whether a layer could be grown, or would relax its strain, separate or take another structure, is untested. Each bulk layer keeps a centre of inversion, so a ferroelectric is calculated unpolarised. The superlattice's free planes can polarise. In five junctions with a titanate, barring their moves in the plane changed the r²SCAN line-up by up to 0.05 eV. Relaxed in the DFT code's r²SCAN, eleven alloys' lattice constants lay from 0.1% below to 0.8% above the interpolated ones, so an alloy's strains can be out by that much. Two B cations in equal amounts are in rock-salt order, whose gap may be far from a random alloy's. The layers share an AO plane at one interface and a BO₂ plane at the other, and the barriers are the mean of the two. Those planes leave no charge even where the cations' valences differ, so any electron gas is left out.", "definitions": "The barrier for electrons is the second layer's conduction edge less the first's, and that for holes is the first's valence edge less the second's. Of the four methods, the last is the result, and the only one that the check against measurements speaks of. The substrate only sets the lattice in the plane. Strain is positive under tension, against a lattice that in an alloy is interpolated linearly between calculated ones.", "barriers_from_the_first_layer_into_the_second_eV": {"r²SCAN": {"electrons": -2.622, "holes": 0.456}, "HSE06": {"electrons": -2.943, "holes": 0.491}, "dielectric-dependent hybrid": {"electrons": -2.942, "holes": 0.45}, "that hybrid with spin–orbit coupling": {"electrons": -2.981, "holes": 0.455}}, "calculated_alignment": "staggered (type II)", "layers": [{"material": "YScO₃", "is_an_ordered_model_of_an_alloy": false, "strains_along_the_cell_vectors_in_the_plane_percent": [-0.47, -0.47], "principal_strains_in_the_plane_percent": [-0.47, -0.47], "strain_along_the_growth_percent": 0.75, "mean_bonds_A": {"Sc–O": 2.097}, "mean_B_O_B_angles_degrees": {"in the plane": 141.2, "across the plane": 137.3}, "electronic_permittivity_r2scan": 4.35, "share_of_exact_exchange": 0.23, "orbitals_of_the_edges_r2scan": {"valence": {"O 2p": 0.987, "Y 4d": 0.008}, "conduction": {"O 2p": 0.058, "Sc 3d": 0.836, "Y 4d": 0.105}}, "gap_eV": {"r²SCAN": 4.976, "HSE06": 6.235, "dielectric-dependent hybrid": 6.785, "that hybrid with spin–orbit coupling": 6.778}, "structure_before_relaxing_A": {"symbols": ["O", "O", "O", "O", "O", "O", "O", "O", "O", "O", "O", "O", "Sc", "Sc", "Sc", "Sc", "Y", "Y", "Y", "Y"], "cell": [[5.548, 0.0, 0.0], [0.0, 5.548, 0.0], [0.0, 0.0, 7.905145]], "positions": [[1.2483, 1.5257, -0.197624], [4.0223, 1.2483, 0.197624], [1.5257, 4.2997, -0.197624], [4.2997, 4.0223, 0.197624], [0.277406, 0.0, 1.976286], [2.496594, 2.774, 1.976286], [1.2483, 1.5257, 4.150197], [4.0223, 1.2483, 3.754948], [1.5257, 4.2997, 4.150197], [4.2997, 4.0223, 3.754948], [-0.277406, 0.0, 5.928859], [3.051406, 2.774, 5.928859], [0.0, 0.0, 0.0], [2.774, 2.774, 0.0], [0.0, 0.0, 3.952572], [2.774, 2.774, 3.952572], [2.774, 0.0, 1.976286], [0.0, 2.774, 1.976286], [2.774, 0.0, 5.928859], [0.0, 2.774, 5.928859]]}, "structure_after_relaxing_A": {"symbols": ["O", "O", "O", "O", "O", "O", "O", "O", "O", "O", "O", "O", "Sc", "Sc", "Sc", "Sc", "Y", "Y", "Y", "Y"], "cell": [[5.548, 0.0, 0.0], [0.0, 5.548, 0.0], [0.0, 0.0, 7.941942]], "positions": [[1.085477, 1.691119, 7.400803], [3.859477, 1.082881, 0.541139], [1.688523, 4.465119, 7.400803], [4.462523, 3.856881, 0.541139], [0.7138, 0.304817, 1.985485], [2.0602, 3.078817, 1.985485], [1.085477, 1.691119, 4.51211], [3.859477, 1.082881, 3.429832], [1.688523, 4.465119, 4.51211], [4.462523, 3.856881, 3.429832], [4.8342, -0.304817, 5.956456], [3.4878, 2.469183, 5.956456], [0.0, 0.0, 0.0], [2.774, 2.774, 0.0], [-0.0, 0.0, 3.970971], [2.774, 2.774, 3.970971], [2.871206, -0.309633, 1.985485], [-0.097206, 2.464367, 1.985485], [2.676794, 0.309633, 5.956456], [0.097206, 3.083633, 5.956456]]}}, {"material": "KTa₀.₇₅Sb₀.₂₅O₃", "is_an_ordered_model_of_an_alloy": true, "strains_along_the_cell_vectors_in_the_plane_percent": [-1.53, -1.53], "principal_strains_in_the_plane_percent": [-1.53, -1.53], "strain_along_the_growth_percent": 0.53, "mean_bonds_A": {"Ta–O": 1.975, "Sb–O": 1.974}, "mean_B_O_B_angles_degrees": {"in the plane": 180.0, "across the plane": 180.0}, "electronic_permittivity_r2scan": 4.48, "share_of_exact_exchange": 0.223, "orbitals_of_the_edges_r2scan": {"valence": {"O 2p": 1.0}, "conduction": {"Ta 5d": 1.0}}, "gap_eV": {"r²SCAN": 2.81, "HSE06": 3.783, "dielectric-dependent hybrid": 4.294, "that hybrid with spin–orbit coupling": 4.253}, "structure_before_relaxing_A": {"symbols": ["O", "O", "O", "O", "O", "O", "O", "O", "O", "O", "O", "O", "Ta", "Ta", "Ta", "Sb", "K", "K", "K", "K"], "cell": [[5.548, 0.0, 0.0], [0.0, 5.548, 0.0], [0.0, 0.0, 8.04087]], "positions": [[1.2483, 1.5257, -0.201039], [4.0223, 1.2483, 0.201039], [1.5257, 4.2997, -0.201039], [4.2997, 4.0223, 0.201039], [0.277376, 0.0, 2.010218], [2.496624, 2.774, 2.010218], [1.2483, 1.5257, 4.221474], [4.0223, 1.2483, 3.819396], [1.5257, 4.2997, 4.221474], [4.2997, 4.0223, 3.819396], [-0.277376, 0.0, 6.030653], [3.051376, 2.774, 6.030653], [0.0, 0.0, 0.0], [2.774, 2.774, 0.0], [0.0, 0.0, 4.020435], [2.774, 2.774, 4.020435], [2.774, 0.0, 2.010218], [0.0, 2.774, 2.010218], [2.774, 0.0, 6.030653], [0.0, 2.774, 6.030653]]}, "structure_after_relaxing_A": {"symbols": ["O", "O", "O", "O", "O", "O", "O", "O", "O", "O", "O", "O", "Ta", "Ta", "Ta", "Sb", "K", "K", "K", "K"], "cell": [[5.548, 0.0, 0.0], [0.0, 5.548, 0.0], [5.9e-05, -1.1e-05, 8.00899]], "positions": [[1.386728, 1.387146, 8.00899], [4.160849, 1.386675, 7e-06], [1.38721, 4.161314, 8.008983], [4.161332, 4.160843, -0.0], [-9e-06, -1.2e-05, 2.003019], [2.774026, 2.77398, 2.000725], [1.388362, 1.388324, 4.004492], [4.159737, 1.388364, 4.004491], [1.388322, 4.159625, 4.004499], [4.159697, 4.159664, 4.004498], [5.548069, 0.0, 6.005971], [2.774034, 2.774008, 6.008265], [-0.0, -0.0, -0.0], [2.774, 2.774, -0.0], [3e-05, -6e-06, 4.004495], [2.77403, 2.773994, 4.004495], [2.773993, -1.5e-05, 1.999605], [2.1e-05, 2.774009, 1.999591], [2.774066, 4e-06, 6.009385], [3.8e-05, 2.773979, 6.009399]]}}], "superlattice": {"thicknesses_A": {"KTa₀.₇₅Sb₀.₂₅O₃": 22.0, "YScO₃": 25.8}, "atoms_held": [1, 3, 6, 8, 11, 14, 17, 20, 23, 26, 29, 31, 34, 36, 39, 42, 45, 48, 51, 53, 56, 59, 63, 66, 70, 73, 76, 79, 82, 85, 89, 92, 95, 98, 102, 105, 108, 111, 115, 118], "structure_before_relaxing_A": {"symbols": ["O", "O", "O", "O", "O", "O", "O", "O", "O", "O", "O", "O", "O", "O", "O", "O", "O", "O", "O", "O", "O", "O", "O", "O", "O", "O", "O", "O", "O", "O", "O", "O", "O", "Ta", "Ta", "Ta", "Ta", "Ta", "Ta", "Ta", "Ta", "Sb", "Sb", "Sb", "K", "K", "K", "K", "K", "K", "K", "K", "K", "K", "K", "O", "O", "O", "O", "O", "O", "O", "O", "O", "O", "O", "O", "O", "O", "O", "O", "O", "O", "O", "O", "O", "O", "O", "O", "O", "O", "O", "O", "O", "O", "O", "O", "O", "O", "O", "O", "O", "O", "O", "Sc", "Sc", "Sc", "Sc", "Sc", "Sc", "Sc", "Sc", "Sc", "Sc", "Sc", "Sc", "Sc", "Y", "Y", "Y", "Y", "Y", "Y", "Y", "Y", "Y", "Y", "Y", "Y", "Y"], "cell": [[5.548, 0.0, 0.0], [0.0, 5.548, 0.0], [0.000162, -3e-05, 47.836034]], "positions": [[1.386669, 1.387157, 0.0], [1.386728, 1.387146, 8.00899], [1.386787, 1.387135, 16.01798], [4.160908, 1.386664, 8.008997], [4.160967, 1.386653, 16.017987], [1.387313, 4.161295, 47.836027], [1.38721, 4.161314, 8.008983], [1.387269, 4.161303, 16.017973], [4.161391, 4.160832, 8.00899], [4.16145, 4.160821, 16.01798], [5.547991, 5.547988, 2.003019], [5e-05, 5.547977, 10.012009], [0.000109, 5.547966, 18.020999], [2.774026, 2.77398, 2.000725], [2.774085, 2.773969, 10.009715], [2.774144, 2.773958, 18.018705], [1.388362, 1.388324, 4.004492], [1.388421, 1.388313, 12.013482], [1.38848, 1.388302, 20.022472], [4.159737, 1.388364, 4.004491], [4.159796, 1.388353, 12.013481], [4.159855, 1.388342, 20.022471], [1.388322, 4.159625, 4.004499], [1.388381, 4.159614, 12.013489], [1.38844, 4.159603, 20.022479], [4.159697, 4.159664, 4.004498], [4.159756, 4.159653, 12.013488], [4.159815, 4.159642, 20.022478], [6.9e-05, 0.0, 6.005971], [0.000128, 5.547989, 14.014961], [2.774034, 2.774008, 6.008265], [2.774093, 2.773997, 14.017255], [2.774152, 2.773986, 22.026245], [-0.0, 0.0, 0.0], [5.9e-05, 5.547989, 8.00899], [0.000118, 5.547978, 16.01798], [2.774059, 2.773989, 8.00899], [2.774118, 2.773978, 16.01798], [3e-05, 5.547994, 4.004495], [8.9e-05, 5.547983, 12.013485], [0.000148, 5.547972, 20.022475], [2.77403, 2.773994, 4.004495], [2.774089, 2.773983, 12.013485], [2.774148, 2.773972, 20.022475], [2.773993, 5.547985, 1.999605], [2.774052, 5.547974, 10.008595], [2.774111, 5.547963, 18.017585], [2.1e-05, 2.774009, 1.999591], [8e-05, 2.773998, 10.008581], [0.000139, 2.773987, 18.017571], [2.774066, 4e-06, 6.009385], [2.774125, -7e-06, 14.018375], [3.8e-05, 2.773979, 6.009399], [9.7e-05, 2.773968, 14.018389], [0.000156, 2.773957, 22.027379], [1.085639, 1.691089, 23.469069], [1.085639, 1.691089, 31.411011], [1.085639, 1.691089, 39.352953], [3.859639, 1.082851, 24.551347], [3.859639, 1.082851, 32.493289], [3.859639, 1.082851, 40.435231], [3.859477, 1.082881, 0.541139], [1.688685, 4.465089, 23.469069], [1.688685, 4.465089, 31.411011], [1.688685, 4.465089, 39.352953], [4.462685, 3.856851, 24.551347], [4.462685, 3.856851, 32.493289], [4.462685, 3.856851, 40.435231], [4.462523, 3.856881, 0.541139], [0.713962, 0.304787, 25.995693], [0.713962, 0.304787, 33.937635], [0.713962, 0.304787, 41.879577], [2.060362, 3.078787, 25.995693], [2.060362, 3.078787, 33.937635], [2.060362, 3.078787, 41.879577], [1.085639, 1.691089, 28.522318], [1.085639, 1.691089, 36.46426], [1.085639, 1.691089, 44.406202], [3.859639, 1.082851, 27.44004], [3.859639, 1.082851, 35.381982], [3.859639, 1.082851, 43.323924], [1.688685, 4.465089, 28.522318], [1.688685, 4.465089, 36.46426], [1.688685, 4.465089, 44.406202], [4.462685, 3.856851, 27.44004], [4.462685, 3.856851, 35.381982], [4.462685, 3.856851, 43.323924], [4.834362, 5.243153, 22.024722], [4.834362, 5.243153, 29.966664], [4.834362, 5.243153, 37.908606], [4.834362, 5.243153, 45.850548], [3.487962, 2.469153, 29.966664], [3.487962, 2.469153, 37.908606], [3.487962, 2.469153, 45.850548], [0.000162, 5.54797, 24.010208], [0.000162, 5.54797, 31.95215], [0.000162, 5.54797, 39.894092], [2.774162, 2.77397, 24.010208], [2.774162, 2.77397, 31.95215], [2.774162, 2.77397, 39.894092], [2.774, 2.774, 0.0], [0.000162, 5.54797, 27.981179], [0.000162, 5.54797, 35.923121], [0.000162, 5.54797, 43.865063], [2.774162, 2.77397, 27.981179], [2.774162, 2.77397, 35.923121], [2.774162, 2.77397, 43.865063], [2.871368, 5.238337, 25.995693], [2.871368, 5.238337, 33.937635], [2.871368, 5.238337, 41.879577], [5.450956, 2.464337, 25.995693], [5.450956, 2.464337, 33.937635], [5.450956, 2.464337, 41.879577], [2.676956, 0.309603, 22.024722], [2.676956, 0.309603, 29.966664], [2.676956, 0.309603, 37.908606], [2.676956, 0.309603, 45.850548], [0.097368, 3.083603, 29.966664], [0.097368, 3.083603, 37.908606], [0.097368, 3.083603, 45.850548]]}, "structure_after_relaxing_A": {"symbols": ["O", "O", "O", "O", "O", "O", "O", "O", "O", "O", "O", "O", "O", "O", "O", "O", "O", "O", "O", "O", "O", "O", "O", "O", "O", "O", "O", "O", "O", "O", "O", "O", "O", "Ta", "Ta", "Ta", "Ta", "Ta", "Ta", "Ta", "Ta", "Sb", "Sb", "Sb", "K", "K", "K", "K", "K", "K", "K", "K", "K", "K", "K", "O", "O", "O", "O", "O", "O", "O", "O", "O", "O", "O", "O", "O", "O", "O", "O", "O", "O", "O", "O", "O", "O", "O", "O", "O", "O", "O", "O", "O", "O", "O", "O", "O", "O", "O", "O", "O", "O", "O", "Sc", "Sc", "Sc", "Sc", "Sc", "Sc", "Sc", "Sc", "Sc", "Sc", "Sc", "Sc", "Sc", "Y", "Y", "Y", "Y", "Y", "Y", "Y", "Y", "Y", "Y", "Y", "Y", "Y"], "cell": [[5.548, 0.0, 0.0], [0.0, 5.548, 0.0], [0.000162, -3e-05, 47.836034]], "positions": [[1.095037, 1.536441, -0.511903], [1.386728, 1.387146, 8.00899], [1.388608, 1.388162, 15.98514], [4.160908, 1.386664, 8.008997], [4.156527, 1.39215, 16.053491], [1.568607, 4.415894, 47.306574], [1.38721, 4.161314, 8.008983], [1.382035, 4.158737, 15.975425], [4.161391, 4.160832, 8.00899], [4.154918, 4.162046, 16.042076], [5.655508, 5.55445, 1.960048], [5e-05, 5.547977, 10.012009], [0.104352, 5.543809, 18.007755], [2.686126, 2.772514, 2.057973], [2.774085, 2.773969, 10.009715], [2.645472, 2.808116, 18.02578], [1.386972, 1.361068, 4.067401], [1.388421, 1.388313, 12.013482], [1.364346, 1.445984, 20.205884], [4.167921, 1.367448, 4.001808], [4.159796, 1.388353, 12.013481], [4.081028, 1.309663, 19.830768], [1.373877, 4.147965, 4.066165], [1.388381, 4.159614, 12.013489], [1.589534, 4.367453, 20.296842], [4.166356, 4.155929, 4.000665], [4.159756, 4.159653, 12.013488], [4.304008, 4.064546, 19.824607], [-0.015161, -0.006344, 6.016981], [0.000128, 5.547989, 14.014961], [2.790523, 2.768465, 6.013906], [2.774093, 2.773997, 14.017255], [3.081793, 2.623558, 21.91125], [-0.093122, -0.004366, 0.008216], [5.9e-05, 5.547989, 8.00899], [0.004464, 5.546503, 16.023776], [2.774059, 2.773989, 8.00899], [2.762758, 2.776997, 16.001773], [0.008404, 5.533157, 4.037282], [8.9e-05, 5.547983, 12.013485], [-0.044642, 5.573164, 20.039881], [2.770695, 2.75944, 4.00005], [2.774089, 2.773983, 12.013485], [2.801955, 2.82326, 20.004194], [2.757561, 5.505415, 2.071011], [2.774052, 5.547974, 10.008595], [2.76743, 5.550839, 17.988059], [0.006307, 2.726471, 2.071069], [8e-05, 2.773998, 10.008581], [-0.002008, 2.753873, 17.972173], [2.77718, -0.006866, 6.016337], [2.774125, -7e-06, 14.018375], [-0.001623, 2.766297, 6.016238], [9.7e-05, 2.773968, 14.018389], [0.055525, 2.912527, 22.064552], [1.316956, 1.52922, 23.630483], [1.085639, 1.691089, 31.411011], [1.08637, 1.694185, 39.348013], [3.971187, 1.093878, 24.383139], [3.859639, 1.082851, 32.493289], [3.865323, 1.096797, 40.436131], [3.849979, 0.988492, 0.049686], [1.903308, 4.558307, 23.632117], [1.688685, 4.465089, 31.411011], [1.682384, 4.466433, 39.34504], [4.501421, 3.879335, 24.605953], [4.462685, 3.856851, 32.493289], [4.450898, 3.874748, 40.445773], [4.567976, 3.823359, 0.048541], [0.735444, 0.276041, 26.031737], [0.713962, 0.304787, 33.937635], [0.728095, 0.319781, 41.860463], [2.094282, 3.087792, 26.012794], [2.060362, 3.078787, 33.937635], [2.048748, 3.091196, 41.862543], [1.116414, 1.679552, 28.525641], [1.085639, 1.691089, 36.46426], [1.079153, 1.70024, 44.403603], [3.900091, 1.102687, 27.363599], [3.859639, 1.082851, 35.381982], [3.868691, 1.088286, 43.318607], [1.688562, 4.444829, 28.556687], [1.688685, 4.465089, 36.46426], [1.717197, 4.493712, 44.375687], [4.499206, 3.844193, 27.466916], [4.462685, 3.856851, 35.381982], [4.480518, 3.853842, 43.346769], [5.075558, 5.543384, 21.93203], [4.831552, 5.247991, 29.970599], [4.834362, 5.243153, 37.908606], [4.934386, 5.318331, 45.812501], [3.502565, 2.45937, 29.967206], [3.487962, 2.469153, 37.908606], [3.398732, 2.521765, 45.79493], [0.1306, 5.49255, 24.060496], [0.000162, 5.54797, 31.95215], [0.000566, 5.555113, 39.883267], [2.782953, 2.796109, 24.063167], [2.774162, 2.77397, 31.95215], [2.769593, 2.780701, 39.887156], [2.816488, 2.806662, 0.012314], [0.015646, 5.542317, 27.987595], [0.000162, 5.54797, 35.923121], [0.037361, 5.55401, 43.821499], [2.803268, 2.784252, 27.987769], [2.774162, 2.77397, 35.923121], [2.748689, 2.782303, 43.839308], [2.91884, 5.261337, 25.90949], [2.871368, 5.238337, 33.937635], [2.881845, 5.245278, 41.87717], [5.488686, 2.453237, 26.009052], [5.450956, 2.464337, 33.937635], [5.43875, 2.471322, 41.872312], [2.770512, 0.356801, 22.207069], [2.672034, 0.308539, 29.976252], [2.676956, 0.309603, 37.908606], [2.694243, 0.330522, 45.847101], [0.111774, 3.086411, 29.952652], [0.097368, 3.083603, 37.908606], [0.030575, 3.07321, 45.839354]]}}, "run_times": ["r²SCAN relaxation of a strained layer in the DFT code, 4 runs (20 atoms): 46 to 83 s each on 16 vCPUs (Intel Xeon).", "r²SCAN bands and permittivity of a strained layer in the DFT code (20 atoms): 56 s on 16 vCPUs (AMD EPYC).", "r²SCAN, HSE06, dielectric-dependent hybrid and spin–orbit levels of a strained layer in the DFT code, 2 runs (20 atoms): 196 to 216 s each on 16 vCPUs (AMD EPYC, Intel Xeon).", "r²SCAN bands and permittivity of a strained layer in the DFT code (20 atoms): 466 s on 16 vCPUs (Intel Xeon).", "r²SCAN relaxation of the superlattice (120 atoms): 229 s on 16 vCPUs (AMD EPYC)."]}